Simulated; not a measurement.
{"formula": "Fe2SiO4", "space_group": "Pnma", "property": "relaxed structure and ground state", "method": {"name": "r²SCAN+D3", "program": "dft", "in_general": "The crystal is relaxed with density functional theory in a plane-wave PAW code, using r²SCAN+D3, with spin. That is r²SCAN, a meta-GGA functional, with the D3(BJ) correction for dispersion forces. DFT starts from a learned potential's guess (PET-MAD or PET-OMat) where that lies near the starting structure, and from the starting structure too where the guess goes far. A few collinear magnetic orders are tried wherever a moment survives, and the relaxation keeps the starting symmetry unless such an order lowers it. All this is at 0 K, for perfectly ordered crystals, without zero-point energy, spin–orbit coupling or a Hubbard U. D3 adds an attraction between pairs of atoms, whose strength goes by their elements and their numbers of neighbours. It is used with Becke–Johnson damping and without its three-body term. D4 has one, but its pair terms differ too, since they depend on charges and have other fitted numbers. In the binding between layers, chains or molecules, that difference outweighed the triples in about half of 38 crystals that we compared. For some elements the pairs' strength can change abruptly with the number of neighbours, which put steps of up to 75 meV per atom in the energies of their measured crystals as we scaled the cells. Such steps turned up with Cr, Mn, Fe, Co, Ni, Ge, Mo, Tc, Ru, Pd, In, Sn, W, Re, Tl and Pb, though seldom with some of them."}, "notes": ["The dispersion term of r²SCAN+D3 can change abruptly with an atom's number of neighbours. As we scaled measured crystals' cells, this put steps of up to 43 meV per atom in the energies of some with Fe. We didn't check this crystal or its elements' references for such a step. One could make its cell and energy wrong."], "caution": "Some of these results are doubtful; see the notes after them.", "values": {"volume_Å3_per_atom": 10.87, "density_g_per_cm3": 4.45, "formation_energy_eV_per_atom": -2.049, "band_gap_eV": 0.36, "least_direct_gap_eV": 0.41, "magnetic_order": "antiferromagnetic", "net_spin_moment_μB_per_formula_unit": 0.0, "largest_atomic_spin_moment_μB": 3.42}, "structure": {"cell": {"a": 10.349, "b": 6.074, "c": 4.841}, "sites": [["Fe", "4a", 0, 0, 0], ["Fe", "4c", 0.2195, 0.25, 0.4886], ["Si", "4c", 0.3998, 0.25, 0.9365], ["O", "4c", 0.0452, 0.25, 0.7045], ["O", "4c", 0.4086, 0.25, 0.2722], ["O", "8d", 0.17, 0.5355, 0.2979]], "relaxed_in": "r²SCAN+D3", "starting_structure": "a measured one from the Crystallography Open Database", "before_relaxation": {"space_group": "Pnma", "cell": {"a": 10.471, "b": 6.086, "c": 4.818}, "sites": [["Fe", "4a", 0, 0, 0], ["Fe", "4c", 0.22, 0.25, 0.4853], ["Si", "4c", 0.4025, 0.25, 0.9292], ["O", "4c", 0.0471, 0.25, 0.7076], ["O", "4c", 0.4072, 0.25, 0.2687], ["O", "8d", 0.1637, 0.5383, 0.2884]]}}, "measured": ["Measured at 293 K: a = 10.471 Å, b = 6.086 Å and c = 4.818 Å (Smyth, American Mineralogist 60, 1092, 1975; COD 9000469). The relaxed volume is 0.9% smaller. In the measured cell, the relaxed fractional coordinates put every atom within 0.09 Å of its measured place."], "notes_on_the_results": {"notes": ["Relaxed Fe₂SiO₄: space group Pnma, 28 atoms in the primitive cell, 10.87 Å³ per atom, 4.45 g/cm³", "Neighbours: Fe1 has 6 O (2 at 2.10, 2 at 2.14 and 2 at 2.29 Å) [FeO₆ octahedron, angles 71 to 109°]. Fe2 has 6 O at 2.03 to 2.29 Å [FeO₆ octahedron, uneven bonds, angles 69 to 117°]. Si has 4 O (3 at 1.63 and 1 at 1.65 Å) [SiO₄ tetrahedron, angles 103 to 116°]. O1 has 1 Si at 1.65 Å and 3 Fe (1 at 2.08 and 2 at 2.14 Å). O2 has 1 Si at 1.63 Å and 3 Fe (2 at 2.10 and 1 at 2.22 Å). O3 has 1 Si at 1.63 Å and 3 Fe (1 at 2.03 and 2 at 2.29 Å). The shortest Fe–Si distance is 2.80 Å, Fe–Fe 3.04 Å and Si–Si 3.73 Å.", "Formation energy: −2.049 eV per atom, from ferromagnetic bcc Fe (space group Im-3m), Si (space group Fd-3m) and O₂ molecules.", "D3's coefficients for Fe aren't steady in this crystal. As its lengths go from 85% to 102%, their change moves D3's energy by 44 meV per atom, by the program s-dftd3. In our tests of HSE06+D3, crystals in which it moved by over 8 meV per atom typically came out 2% larger in volume than in r²SCAN+rVV10, and others 3% smaller. So this cell and its energy may be false.", "Magnetism: antiferromagnetic, with no net moment. Spins are parallel out to 3.28 Å, and opposed in all of the Fe1–Fe2 pairs at 3.61 Å and in all at 3.69 Å. The spins form alternating (001) layers, 2.4 Å apart. The moments within atomic spheres, whose radii are about 0.4 of each atom's shortest bond and so grow with it, are Fe1 ±3.42, Fe2 ±3.38, O1 ±0.04, O2 ±0.11 μB.", "This is the lowest state found from 38 collinear starts. On the structure relaxed from parallel spins, rougher runs with fewer k-points give the states these energies in meV per Fe, by the share of pairs that are opposed: this order (none of Fe1–Fe1 at 3.04 Å, none of Fe1–Fe2 at 3.29 Å, all at 3.61 Å, all of Fe2–Fe2 at 3.93 Å, none of Fe1–Fe1 at 5.70 Å and all at 5.73 Å), −23; half of Fe1–Fe1 at 3.04 Å, 1/4 of Fe1–Fe2 at 3.29 Å, 3/4 at 3.61 Å, all of Fe2–Fe2 at 3.93 Å, half of Fe1–Fe1 at 5.70 Å and half at 5.73 Å, −18.2; all of Fe1–Fe1 at 3.04 Å, half of Fe1–Fe2 at 3.29 Å, half at 3.61 Å, all of Fe2–Fe2 at 3.93 Å, all of Fe1–Fe1 at 5.70 Å and none at 5.73 Å, −15.7; parallel, 0. With each relaxed and with the full k-points, this state lies 23 meV per Fe below parallel spins. The list leaves out further states, from −14.9 up.", "Band gap (r²SCAN+D3): 0.36 eV, indirect, from the zone-boundary point k = (0, 0, 0.5) to the zone-boundary point k = (0.5, 0, 0). The least direct gap is 0.41 eV, at Γ. Here k is in the reciprocal axes of the conventional cell."], "on_the_method": {"caveats": ["D3's coefficients for Fe aren't steady in this crystal. As its lengths go from 85% to 102%, their change moves D3's energy by 44 meV per atom, by the program s-dftd3. In our tests of HSE06+D3, crystals in which it moved by over 8 meV per atom typically came out 2% larger in volume than in r²SCAN+rVV10, and others 3% smaller. So this cell and its energy may be false.", "D3's coefficients change steeply with this crystal's size, which may have given it a false cell, energy, modulus or magnetic order."]}}, "run_times": {"this_calculation": ["The learned potential PET-OMat, first guess at the structure, which DFT may not use (28 atoms): 15 s on 4 vCPUs (AMD EPYC).", "r²SCAN+D3 single point, 7 runs (28 atoms): from 12 s (40 k-points, light settings) to 82 s (40 k-points, spin-polarised, light settings) on 4 vCPUs (AMD EPYC), summing to 6.8 min.", "r²SCAN+D3 single point, 37 runs (spin-polarised): from 13 s (28 atoms, 40 k-points, light settings) to 2.9 min (28 atoms, 120 k-points) on 16 vCPUs, summing to 22 min.", "r²SCAN+D3 relaxation, 3 runs (28 atoms, 72 k-points, spin-polarised): from 5.5 min (21 steps) to 17 min (25 steps) on 16 vCPUs, summing to 31 min.", "r²SCAN+D3 single point with band energies, 2 runs (28 atoms, 120 k-points, spin-polarised): 66 s (bands at 35 k-points) and 87 s (bands at 149 k-points) on 16 vCPUs (AMD EPYC).", "s-dftd3, D3 dispersion energies at several volumes (28 atoms): 2 s on 4 vCPUs (AMD EPYC).", "Together these used 15 vCPU-hours."]}}